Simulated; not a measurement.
{"formula": "Sr8Sb5Te", "space_group": "I-4", "property": "Mössbauer parameters", "of": {"nucleus": "121Sb"}, "method": {"name": "r²SCAN+rVV10", "program": "dft", "known_error": "In our tests its isomer shifts missed 16 measured ones by 0.5 mm/s on average, and its quadrupole couplings missed 83 measured ones of various elements, three of them Sb's, by 10% in the median."}, "notes": ["The parameters are for atoms at rest. Velocities are for the γ ray of 37.13 keV. The coupling is eQVzz, for the ground level's tabulated quadrupole moment Q of −543 mb (Stone, IAEA, INDC(NDS)-0833, 2021). A site's number counts its element's sites in the structure's order.", "The isomer shift is against InSb, from the density at the nucleus by a straight line that is fitted to the measured shifts of 16 sites. In our tests that line put InSb itself at +0.47 mm/s, and not at zero. How well it ranks similar crystals hasn't been tested.", "Spin–orbit coupling is left out, which can move the gradients at and beside Sb and Te. In our tests it moved some heavy elements' by next to nothing, and Bi's in Bi₂Se₃ by over half."], "structure": {"cell": {"a": 9.94, "c": 9.949}, "sites": [["Sr", "8g", 0.0721, 0.1752, 0.3019], ["Sr", "8g", 0.0741, 0.3212, 0.9431], ["Sb", "2a", 0, 0, 0], ["Sb", "8g", 0.1273, 0.2506, 0.6223], ["Te", "2c", 0, 0.5, 0.25]], "relaxed_in": "r²SCAN+rVV10", "starting_structure": "a calculated one from the Alexandria database"}, "values": {"sites": {"Sb1": {"isomer_shift_mm_per_s": 1.13, "quadrupole_coupling_mm_per_s": -1.76, "Vzz_1e21_V_per_m2": 4.02, "asymmetry": 0, "Vzz_axis": "along c"}, "Sb2": {"isomer_shift_mm_per_s": 1.22, "quadrupole_coupling_mm_per_s": -2.78, "Vzz_1e21_V_per_m2": 6.33, "asymmetry": 0.36, "Vzz_axis": "at 79° to its shortest bond (to Sr)"}}, "mean_isomer_shift_mm_per_s": 1.2}, "ground_state": {"method": "r²SCAN+rVV10", "program": "dft", "energy_above_hull_meV_per_atom": 0, "magnetic_order": "none"}, "notes_on_the_results": {"notes": ["By Löwdin's projections, Sb1's valence shell holds 1.48 s and 3.95 p electrons, of which the p orbital along the axis of Vzz holds 1.30 electrons, and the two across it 1.32 each on average; Sb2's valence shell holds 1.47 s and 3.97 p electrons, of which the p orbital along the axis of Vzz holds 1.30 electrons, and the two across it 1.34 each on average. These counts move charge from anions to cations, so they compare only between sites with like neighbours, and to about 0.03 electron. In our tests an imbalance of under 0.2 electron followed the gradient poorly. In a few test crystals an s electron was worth about −19 mm/s of shift, and a p electron +1.", "The remaining notes are on the crystal's structure and ground state.", "The ground state's Fermi level lies about 0.4 eV below a gap of about 1.6 eV, with 1 hole between them for every 14 atoms.", "Spin–orbit coupling takes the ground state's density of states at the Fermi level from 0.53 to 0.40 per eV per atom."]}, "run_times": {"this_property": ["r²SCAN+rVV10 single point with electric field gradients, 2 runs (14 atoms): 25 s (192 k-points) and 40 s (500 k-points) on 16 vCPUs (AMD EPYC).", "r²SCAN+rVV10 single point (14 atoms, 192 k-points): 17 s on 16 vCPUs (AMD EPYC).", "Together these used 22 vCPU-minutes."]}}